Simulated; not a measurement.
{"property": "binding energies and charge levels of a defect pair", "host": "zircon, ZrSiO₄", "formula": "ZrSiO4", "space_group": "I4_1/amd", "defect": "Al on a site of Si next to N on a site of O", "symbol": "Al_Si–N_O", "method": "The defects' values and the gaps are calculated by DFT, and not measured. The main ones are the hybrid HSE06's, with PBE0's and r²SCAN's beside them where those were obtained. The program is the DFT code, a plane-wave PAW code, at 420 eV, with one mean-value k-point in each supercell. In every functional the cell is held at r²SCAN's lattice, and the host's sites and the distances between them are r²SCAN's. At each charge r²SCAN relaxed many starts in the small cell (sites, bonds made or broken, spins and random moves), and the best of those in the main cell. HSE06 then relaxed the best few at the charges that might be stable, with further starts where a carrier might settle on one atom. PBE0, whose gap is wider, relaxed HSE06's lowest states again. Charged cells have Kumagai and Oba's correction (Phys. Rev. B 89, 195205), by our own code, with the static permittivity. Band edges are the perfect crystal's in the same functional, a hybrid's from a coarse mesh plus r²SCAN's change to a fine one, and they aren't shifted to the measured gap. As a check of the size, r²SCAN's lowest structures were relaxed again in the large cell. There is no spin–orbit coupling, dispersion term or vibrational energy. Each run's spin is collinear and fixed. Open shells with no net spin were tried only on dangling bonds in a covalent crystal, or where some moments had turned over by themselves. Holes on separate anions were mostly tried only with parallel spins, so their net spin is undecided.", "known_error": "Against 60 measured levels of pairs, most of them in Si and none a deep one in an oxide, this method's HSE06 missed by 0.09 eV on average and by at most 0.42, so close levels or spins may be in the wrong order, and 14 of the 60 came out metastable or at or beyond a band's edge. Against 18 measured binding energies HSE06 missed by 0.21 eV on average and by at most 0.74, nearly always binding too strongly. Other functionals' values weren't checked against measurements. Levels in wide-gap oxides and nitrides are probably less sure, since they move with the share of exact exchange. The large cell moved about 95% of r²SCAN's levels and bindings by 0.09 eV or less, though it tends to move a layered host's further. Searching 61 defects again, with three times the random moves, found a lower state in HSE06 for 5 of them, by 0.2 to 0.5 eV, and at 7 of 183 stable charges.", "definitions": "The two parts are nearest neighbours of their kinds of site, except where an atom has left its site and joins them, and an interstitial lies beside its partner or on an atom beside it. A binding energy is the separate parts' energy less the pair's, so it's positive where they attract. At a fixed charge the parts share it in the cheapest way that their counted states allow, which may leave a hole (h⁺) or an electron (e⁻) to the crystal. At a given Fermi level each has its own stable charge, and electrons come and go at that level. A neutral defect is the lowest of its neutral state and its charged ones with their carriers given to the crystal, at the band's edge or self-trapped. Each charge has the lowest sites, shape and spin that were found for it, so a level may join states on unlike sites. Levels are thermodynamic. Stable charges, structures and unlabelled values are HSE06's. A level at or just beyond an edge is of a localised state, and may lie inside the real gap, above all where HSE06's is too narrow. Another functional's values are for the same charges, from its own valence band, and may lie outside its own gap. They're left out where no such state was obtained in it, or its lowest isn't counted. A state isn't counted if a carrier has over 30% of its weight spread on the far half of the atoms, so shallow, hydrogen-like levels are missing, and such a donor or acceptor shows as charged across the gap. Nor is one in which the host breaks down at an extreme charge, by joining its anions with more holes than the parts bring or by further atoms leaving their sites, though most that have a milder charge's shape do count, as do most pairs with v_O at +2. Such states weren't searched in full. A state's energy is its cell's less the perfect cell's, with its electrons exchanged at the valence band's top and no reservoir for its atoms. Its nearest atoms are in Å from its middle. An atom's moment is the spin in its share of the cell, which can be a neighbour's dangling bond's. A small v is a vacancy.", "notes_with_values_in_HSE06_unless_they_name_another_method": ["Some of these results are doubtful; see the notes after them."], "band_gap_eV": {"HSE06": 6.45, "PBE0": 7.23, "r2SCAN": 5.24}, "binding_energies": {"at_fixed_charge": [{"reaction": "Al_Si(+1) + N_O(+5) → Al_Si–N_O(+6)", "doubt": "Undecided, since in HSE06 it would move by -2.6 eV with the rearranged states that aren't counted.", "binding_eV": {"HSE06": 5.52, "PBE0": 5.52}}, {"reaction": "Al_Si(-1) + N_O(+5) → Al_Si–N_O(+4)", "doubt": "Undecided, since in HSE06 it would move by -1.4 eV with the rearranged states that aren't counted.", "binding_eV": {"HSE06": 4.43, "PBE0": 4.44, "r2SCAN": 4.49, "r2SCAN_in_the_large_cell": 4.36}}, {"reaction": "Al_Si(-1) + N_O(+4) → Al_Si–N_O(+3)", "doubt": "Undecided, since in HSE06 it would move by -1.6 eV with the rearranged states that aren't counted.", "binding_eV": {"HSE06": 3.82, "PBE0": 3.83, "r2SCAN": 3.97, "r2SCAN_in_the_large_cell": 4.05}}, {"reaction": "Al_Si(-1) + N_O(+3) → Al_Si–N_O(+2)", "doubt": "Undecided, since in HSE06 it would move by -1.2 eV with the rearranged states that aren't counted.", "binding_eV": {"HSE06": 3.17, "PBE0": 3.18, "r2SCAN": 3.17, "r2SCAN_in_the_large_cell": 3.19}}, {"reaction": "Al_Si(-1) + N_O(0) → Al_Si–N_O(-1)", "binding_eV": {"HSE06": -0.24, "PBE0": -0.24, "r2SCAN": -0.26, "r2SCAN_in_the_large_cell": -0.25}}, {"reaction": "Al_Si(-1) + N_O(-1) → Al_Si–N_O(-2)", "binding_eV": {"HSE06": -0.88, "PBE0": -0.88, "r2SCAN": -0.88, "r2SCAN_in_the_large_cell": -0.88}}], "by_fermi_level_in_HSE06": [{"fermi_level": "the valence band's top", "reaction": "Al_Si(+1) + N_O(+5) → Al_Si–N_O(+6)", "doubt": "Undecided, since in HSE06 it would move by -3.2 eV with the rearranged states that aren't counted.", "binding_eV": {"HSE06": 5.52}}, {"fermi_level": "mid-gap", "reaction": "Al_Si(-1) + N_O(-1) → Al_Si–N_O(-2)", "binding_eV": {"HSE06": -0.88}}, {"fermi_level": "the host's own trapped electron's", "reaction": "Al_Si(-1) + N_O(-1) → Al_Si–N_O(-2)", "binding_eV": {"HSE06": -0.88}}], "between_neutral_defects_in_HSE06": {"binding_eV": {"HSE06": 1.2}, "with_their_carriers_in_the_crystal": []}, "further_apart_in_r2SCAN": {"charge": -2, "about": "Some pairings beyond nearest neighbours, on the nearest pair's kinds of site, each relaxed once at its spin, with no search. A negative energy means that it's bound more strongly.", "pairings": [{"sites_apart_Å": 3.32, "energy_above_the_nearest_pair_eV": {"r2SCAN": -0.6}}, {"sites_apart_Å": 3.56, "energy_above_the_nearest_pair_eV": {"r2SCAN": -0.63}}, {"sites_apart_Å": 4.01, "energy_above_the_nearest_pair_eV": {"r2SCAN": -0.49}}, {"sites_apart_Å": 4.36, "energy_above_the_nearest_pair_eV": {"r2SCAN": -0.62}}]}}, "stable_charges_in_HSE06": [6, 4, 3, 2, -1, -2], "charge_transition_levels": [{"transition": "(+6/+4)", "above_valence_band_eV": {"HSE06": 0.95, "PBE0": 1.33, "r2SCAN": 0.01, "r2SCAN_in_the_large_cell": -0.02}, "below_conduction_band_in_HSE06_eV": 5.51}, {"transition": "(+4/+3)", "above_valence_band_eV": {"HSE06": 1.42, "PBE0": 1.79, "r2SCAN": 0.41, "r2SCAN_in_the_large_cell": 0.37}, "below_conduction_band_in_HSE06_eV": 5.03}, {"transition": "(+3/+2)", "above_valence_band_eV": {"HSE06": 2.05, "PBE0": 2.44, "r2SCAN": 1.21, "r2SCAN_in_the_large_cell": 1.19}, "below_conduction_band_in_HSE06_eV": 4.4}, {"transition": "(+2/-1)", "above_valence_band_eV": {"HSE06": 2.26, "PBE0": 2.65, "r2SCAN": 1.38, "r2SCAN_in_the_large_cell": 1.38}, "below_conduction_band_in_HSE06_eV": 4.19}, {"transition": "(-1/-2)", "above_valence_band_eV": {"HSE06": 3.11, "PBE0": 3.51, "r2SCAN": 2.31, "r2SCAN_in_the_large_cell": 2.32}, "below_conduction_band_in_HSE06_eV": 3.34}], "levels_of_metastable_charges_between": [{"transition": "(+6/+5)", "above_valence_band_eV": {"HSE06": 1.58, "r2SCAN": 0.68}, "below_conduction_band_in_HSE06_eV": 4.87}, {"transition": "(+5/+4)", "above_valence_band_eV": {"HSE06": 0.31, "r2SCAN": -0.65}, "below_conduction_band_in_HSE06_eV": 6.14}, {"transition": "(+2/+1)", "above_valence_band_eV": {"HSE06": 2.88, "r2SCAN": 2.01}, "below_conduction_band_in_HSE06_eV": 3.57}, {"transition": "(+1/0)", "above_valence_band_eV": {"HSE06": 1.85, "r2SCAN": 0.87}, "below_conduction_band_in_HSE06_eV": 4.6}, {"transition": "(0/-1)", "above_valence_band_eV": {"HSE06": 2.04, "r2SCAN": 1.25}, "below_conduction_band_in_HSE06_eV": 4.41}], "parts_alone": {"Al_Si": {"stable_charges_in_HSE06": [1, 0, -1], "charge_transition_levels": [{"transition": "(+1/0)", "above_valence_band_eV": {"HSE06": 0.19, "PBE0": 0.58}, "below_conduction_band_in_HSE06_eV": 6.26}, {"transition": "(0/-1)", "above_valence_band_eV": {"HSE06": 0.6, "PBE0": 0.99, "r2SCAN": 0.11, "r2SCAN_in_the_large_cell": 0.13}, "below_conduction_band_in_HSE06_eV": 5.85}]}, "N_O": {"stable_charges_in_HSE06": [5, 4, 2, 1, 0, -1], "charge_transition_levels": [{"transition": "(+5/+4)", "above_valence_band_eV": {"HSE06": 0.81, "PBE0": 1.18, "r2SCAN": -0.11, "r2SCAN_in_the_large_cell": 0.06}, "below_conduction_band_in_HSE06_eV": 5.65}, {"transition": "(+4/+2)", "above_valence_band_eV": {"HSE06": 1.07, "PBE0": 1.46, "r2SCAN": 0.14, "r2SCAN_in_the_large_cell": 0.1}, "below_conduction_band_in_HSE06_eV": 5.38}, {"transition": "(+2/+1)", "above_valence_band_eV": {"HSE06": 1.16, "PBE0": 1.56, "r2SCAN": 0.26, "r2SCAN_in_the_large_cell": 0.26}, "below_conduction_band_in_HSE06_eV": 5.29}, {"transition": "(+1/0)", "above_valence_band_eV": {"HSE06": 1.46, "PBE0": 1.84, "r2SCAN": 0.57, "r2SCAN_in_the_large_cell": 0.56}, "below_conduction_band_in_HSE06_eV": 4.99}, {"transition": "(0/-1)", "above_valence_band_eV": {"HSE06": 2.47, "PBE0": 2.87, "r2SCAN": 1.69, "r2SCAN_in_the_large_cell": 1.69}, "below_conduction_band_in_HSE06_eV": 3.98}], "levels_of_metastable_charges_between": [{"transition": "(+4/+3)", "above_valence_band_eV": {"HSE06": 1.41, "PBE0": 1.79, "r2SCAN": 0.41, "r2SCAN_in_the_large_cell": 0.34}, "below_conduction_band_in_HSE06_eV": 5.04}, {"transition": "(+3/+2)", "above_valence_band_eV": {"HSE06": 0.74, "PBE0": 1.13, "r2SCAN": -0.13, "r2SCAN_in_the_large_cell": -0.13}, "below_conduction_band_in_HSE06_eV": 5.71}]}}, "states": [{"method": "HSE06", "charge": 6, "stable_for_fermi_levels_eV": [0.0, 0.95], "net_spin_μB": 0, "structure": "One N lies 0.44 Å from a 4-fold site of Si, with 3 O at 1.23 to 1.24 Å and 1 Zr at 2.87 Å. One Al lies between the sites, with 6 O at 1.81 to 1.97 Å and 2 Si at 2.49 to 2.51 Å. A 3-fold site of O is empty, 2.06 Å from the N and 3.11 Å from the Al. Those two atoms are 4.79 Å apart.", "energy_eV": {"HSE06": 276.659}, "of_which_Kumagai_Oba_correction_eV": 4.127, "nearest_atoms": ["N -0.56 1.23 1.77", "Al 1.10 -0.92 -2.17", "O -1.61 1.01 2.38", "O 0.48 0.99 2.40", "O -0.54 1.70 0.63", "O 2.85 -1.15 -2.54", "O -0.67 -1.17 -1.80", "O 1.35 0.56 -1.02", "O 0.75 -2.15 -3.61", "O 1.45 -2.23 -0.80", "O 0.68 0.62 -3.34", "Zr -0.64 -2.68 0.03", "Si 2.91 -2.50 -1.52", "Zr -0.77 1.13 -1.64", "Si -0.71 -2.47 -2.95", "O 0.65 -2.31 1.77", "O -1.74 -2.33 1.85", "O -2.65 0.91 -1.03", "O -0.53 2.96 4.02", "Zr -0.54 0.92 4.63", "Zr 3.02 1.05 -3.14"]}, {"method": "HSE06", "charge": 5, "stable_for_fermi_levels_eV": null, "net_spin_μB": 1, "structure": "One N lies on a 4-fold site of Si, with 3 O at 1.31 to 1.32 Å and 1 Zr at 2.83 Å. One Al lies between the sites, with 6 O at 1.81 to 1.96 Å and 2 Si at 2.49 to 2.50 Å. A 3-fold site of O is empty, 1.88 Å from the N and 3.12 Å from the Al. Those two atoms are 4.66 Å apart. Its largest moments, in μB, are 0.48 on N, 0.17 on O, 0.16 on O and 0.13 on O.", "energy_eV": {"HSE06": 278.239}, "of_which_Kumagai_Oba_correction_eV": 2.796}, {"method": "HSE06", "charge": 4, "stable_for_fermi_levels_eV": [0.95, 1.42], "net_spin_μB": 0, "structure": "One Al lies between the sites, with 6 O at 1.73 to 2.07 Å and 1 Si at 2.54 Å. One N lies 0.47 Å from a 4-fold site of Si, with 2 O at 1.21 to 1.29 Å. A 3-fold site of O is empty, 3.07 Å from the Al and 1.55 Å from the N. Those two atoms are 2.65 Å apart.", "energy_eV": {"HSE06": 278.549}, "of_which_Kumagai_Oba_correction_eV": 1.884, "nearest_atoms": ["Al 1.04 1.50 -0.24", "N -0.58 -0.33 0.77", "O -1.47 -0.18 1.59", "O 0.55 0.12 1.23", "O -0.60 1.45 -0.78", "O 2.80 1.22 0.17", "O 0.79 2.97 0.94", "O 1.43 0.15 -1.57", "O 1.59 3.06 -1.33", "Zr -0.46 -3.43 -0.93", "O -0.47 -1.99 -2.69", "Zr -0.57 0.22 -2.54", "Si 2.92 -0.07 -0.92", "O -1.64 -3.19 0.94", "Zr -0.69 3.51 -1.11", "O 0.75 -3.20 0.95", "O -2.56 0.01 -2.03", "O -0.42 -2.00 3.13", "Zr 3.00 3.49 0.62", "Zr -0.49 0.04 3.72"], "next_state_found": {"method": "HSE06", "higher_by_eV": {"HSE06": 0.03}, "net_spin_μB": 0, "structure": "One N lies between the sites, with 2 O at 1.18 to 1.29 Å and 1 Zr at 2.29 Å. One Al lies between the sites, with 6 O at 1.72 to 1.97 Å and 1 Si at 2.52 Å. One O lies 0.91 Å from a 4-fold site of Si, with 1 N at 1.18 Å and 2 O at 2.13 to 2.54 Å. A 3-fold site of O is empty, 2.33 Å from the N, 3.08 Å from the Al and 1.66 Å from the O. A 3-fold site of O is empty, 1.36 Å from the N, 3.65 Å from the Al and 1.10 Å from the O. The two empty sites are 2.75 Å apart."}}, {"method": "HSE06", "charge": 3, "stable_for_fermi_levels_eV": [1.42, 2.05], "net_spin_μB": 1, "structure": "One Al lies between the sites, with 4 O at 1.70 to 1.81 Å. One N lies between the sites, with 1 O at 1.14 Å. A 4-fold site of Si is empty, 1.81 Å from the Al and 1.14 Å from the N. A 3-fold site of O is empty, 2.99 Å from the Al and 1.27 Å from the N. The two empty sites are 1.62 Å apart. Those two atoms are 2.93 Å apart. Its largest moments, in μB, are 0.69 on N and 0.24 on O.", "energy_eV": {"HSE06": 279.969}, "of_which_Kumagai_Oba_correction_eV": 1.094, "nearest_atoms": ["Al 1.16 1.46 0.30", "N -0.89 -0.64 0.17", "O -1.32 -0.14 1.11", "O 1.18 0.31 1.56", "O -0.04 1.42 -0.93", "O 2.89 1.40 -0.18", "O 1.06 3.21 0.77", "Zr -0.12 -3.30 -1.19", "O -0.15 -1.87 -2.94", "Zr -0.15 0.33 -2.79", "O -1.32 -3.04 0.69", "O -3.53 -1.01 -0.12", "O 1.90 0.06 -2.25", "O 1.08 -3.07 0.68", "O -2.19 0.18 -2.24", "Si 3.15 0.10 -1.22", "Si -0.22 3.48 1.82", "O 1.94 3.55 -1.58", "O 3.23 2.29 2.18", "Zr 3.25 0.11 1.93"], "next_state_found": {"method": "HSE06", "higher_by_eV": {"HSE06": 0.04}, "net_spin_μB": 1, "structure": "One Al lies between the sites, with 4 O at 1.71 to 1.81 Å. One N lies 0.47 Å from a 3-fold site of O, with 1 O at 1.12 Å and 2 Zr at 2.47 to 2.66 Å. One O lies between the sites, with 1 N at 1.12 Å, 7 O at 2.55 to 3.13 Å, 1 Al at 2.97 Å, 2 Si at 3.01 to 3.03 Å and 1 Zr at 3.08 Å. A 4-fold site of Si is empty, 1.82 Å from the Al, 1.48 Å from the N and 1.16 Å from the O. A 3-fold site of O is empty, 3.00 Å from the Al, 2.37 Å from the N and 1.27 Å from the O. The two empty sites are 1.62 Å apart. Its largest moments, in μB, are 0.56 on N and 0.34 on O."}}, {"method": "HSE06", "charge": 2, "stable_for_fermi_levels_eV": [2.05, 2.26], "net_spin_μB": 2, "structure": "One O lies between the sites, with 1 N at 1.21 Å, 7 O at 2.61 to 3.11 Å, 1 Al at 2.87 Å, 2 Si at 3.01 to 3.07 Å and 1 Zr at 3.04 Å. One N lies 0.36 Å from a 3-fold site of O, with 1 O at 1.21 Å and 2 Zr at 2.31 to 2.50 Å. One Al lies between the sites, with 4 O at 1.70 to 1.82 Å. A 4-fold site of Si is empty, 1.12 Å from the O, 1.50 Å from the N and 1.76 Å from the Al. A 3-fold site of O is empty, 1.26 Å from the O, 2.45 Å from the N and 2.96 Å from the Al. The two empty sites are 1.62 Å apart. Its largest moments, in μB, are 1.04 on N and 0.71 on O.", "energy_eV": {"HSE06": 282.02}, "of_which_Kumagai_Oba_correction_eV": 0.451, "nearest_atoms": ["O -0.63 0.58 0.03", "N -0.07 1.06 -0.92", "Al 1.47 -1.37 -0.05", "O 0.35 -1.47 -1.32", "O 1.54 -0.24 1.22", "O 1.43 -3.13 0.42", "O 3.23 -1.33 -0.54", "Zr -3.25 -0.12 1.40", "Zr 0.22 3.26 -1.55", "O -1.83 -0.11 3.18", "Zr 0.37 -0.11 3.01", "Zr 0.20 -0.19 -3.07", "O -3.19 1.08 -0.48", "O 0.23 1.95 -3.41", "O 0.08 -2.16 2.48", "O -1.00 3.27 0.37", "O -1.88 -0.14 -2.63", "O -3.05 -1.32 -0.45", "O 0.21 1.94 2.49", "Si 0.14 -3.41 1.45", "Si 3.52 -0.05 -1.58", "O 1.43 3.17 0.35", "O 3.61 -2.21 1.82", "O 2.32 -3.51 -1.95", "O -1.87 3.19 -1.96"], "next_state_found": {"method": "HSE06", "higher_by_eV": {"HSE06": 0.06}, "net_spin_μB": 2, "structure": "One Al lies between the sites, with 4 O at 1.70 to 1.82 Å. One N lies between the sites, with 1 O at 1.26 Å. A 4-fold site of Si is empty, 1.76 Å from the Al and 1.12 Å from the N. A 3-fold site of O is empty, 2.96 Å from the Al and 1.27 Å from the N. The two empty sites are 1.62 Å apart. Those two atoms are 2.87 Å apart. Its largest moments, in μB, are 1.45 on N and 0.36 on O."}}, {"method": "HSE06", "charge": 1, "stable_for_fermi_levels_eV": null, "net_spin_μB": 1, "structure": "One O lies between the sites, with 1 N at 1.37 Å, 1 Al at 1.90 Å, 1 Zr at 2.22 Å, 1 Si at 2.57 Å and 4 O at 2.57 to 2.82 Å. One N lies 0.62 Å from a 3-fold site of O, with 1 O at 1.37 Å, 1 Si at 1.82 Å and 2 Zr at 2.38 to 2.52 Å. One Al lies on a 4-fold site of Si, with 4 O at 1.70 to 1.90 Å. A 3-fold site of O is empty, 1.03 Å from the O, 2.39 Å from the N and 1.69 Å from the Al. Its largest moments, in μB, are 0.70 on N and 0.15 on O.", "energy_eV": {"HSE06": 284.904}, "of_which_Kumagai_Oba_correction_eV": 0.129}, {"method": "HSE06", "charge": 0, "stable_for_fermi_levels_eV": null, "net_spin_μB": 2, "structure": "One N lies on a 3-fold site of O, with 1 Al at 1.87 Å, 2 Zr at 2.18 to 2.68 Å and 4 O at 2.59 to 2.69 Å. One Al lies on a 4-fold site of Si, with 3 O at 1.70 to 1.71 Å and 1 N at 1.87 Å. Those two atoms are 1.87 Å apart. Its largest moments, in μB, are 1.71 on N.", "energy_eV": {"HSE06": 286.758}, "of_which_Kumagai_Oba_correction_eV": 0}, {"method": "HSE06", "charge": -1, "stable_for_fermi_levels_eV": [2.26, 3.11], "net_spin_μB": 1, "structure": "One Al lies on a 4-fold site of Si, with 3 O at 1.72 to 1.73 Å and 1 N at 1.81 Å. One N lies on a 3-fold site of O, with 1 Al at 1.81 Å, 2 Zr at 2.12 to 2.23 Å and 2 O at 2.48 to 2.58 Å. Those two atoms are 1.81 Å apart. Its largest moments, in μB, are 0.87 on N.", "energy_eV": {"HSE06": 288.801}, "of_which_Kumagai_Oba_correction_eV": 0.132, "nearest_atoms": ["Al 0.68 0.00 -0.60", "N -0.68 0.00 0.60", "O 1.90 0.00 0.62", "O 0.64 -1.27 -1.77", "O 0.64 1.27 -1.77", "Zr -2.76 0.00 0.99", "Zr 0.60 0.00 2.43", "O -1.53 0.00 2.93", "O 0.57 2.10 2.01", "O 0.57 -2.10 2.01", "O -2.75 1.22 -0.98", "O -2.75 -1.23 -0.98", "Zr 0.59 0.00 -3.55"]}, {"method": "HSE06", "charge": -2, "stable_for_fermi_levels_eV": [3.11, 6.45], "net_spin_μB": 0, "structure": "One Al lies on a 4-fold site of Si, with 3 O at 1.74 Å and 1 N at 1.76 Å. One N lies on a 3-fold site of O, with 1 Al at 1.76 Å, 2 Zr at 1.95 to 2.07 Å and 1 O at 2.48 Å. Those two atoms are 1.76 Å apart.", "energy_eV": {"HSE06": 291.911}, "of_which_Kumagai_Oba_correction_eV": 0.508, "nearest_atoms": ["Al 0.00 0.64 0.61", "N 0.00 -0.64 -0.61", "O 0.00 1.94 -0.53", "O -1.26 0.66 1.81", "O 1.26 0.66 1.82", "Zr 0.00 -2.56 -0.94", "Zr 0.00 0.56 -2.30", "O 0.00 -1.49 -2.94", "O 2.14 0.66 -2.01", "O -2.14 0.66 -2.01", "O -1.24 -2.71 1.05", "O 1.24 -2.71 1.05", "Zr 0.00 0.63 3.58"]}], "search": {"charges_tried": [-4, -3, -2, -1, 0, 1, 2, 3, 4, 5, 6, 7, 8], "r2SCAN_relaxations_in_the_small_cell": 748, "r2SCAN_relaxations_in_the_main_cell": 62, "HSE06_relaxations": 26}, "host_crystal": {"lattice": "relaxed in r²SCAN", "primitive_cell_Å": ["3.3118 3.3118 2.9941", "-3.3118 -3.3118 2.9941", "3.3118 -3.3118 -2.9941"], "atoms_Å": ["Zr 0.0000 -1.6559 0.7485", "Zr 3.3118 -1.6559 2.2456", "Si 3.3118 -1.6559 -0.7485", "Si 0.0000 -1.6559 3.7426", "O 3.3118 -2.8747 -1.8211", "O 0.0000 -0.4371 4.8152", "O 1.2188 -1.6559 2.6700", "O 2.0930 -1.6559 0.3241", "O 0.0000 -3.7489 1.1729", "O 3.3118 0.4371 1.8211", "O -1.2188 -1.6559 2.6700", "O 4.5306 -1.6559 0.3241"], "static_permittivity_in_r2SCAN_xx_yy_zz": [12.6, 12.6, 11.9], "supercells": {"small": {"atoms": 96, "nearest_image_Å": 11.1}, "main": {"atoms": 180, "nearest_image_Å": 13.8, "matrix": [[-3, -2, -2], [2, 0, -1], [0, -1, 2]], "k_point": [0.23, -0.23, -0.25]}, "large": {"atoms": 360, "nearest_image_Å": 16}}}, "notes_on_the_results": {"notes_with_values_in_HSE06_unless_they_name_another_method": ["Al_Si–N_O(+6) has rearranged so that the N lies 0.44 Å from a site of Si, so its binding and levels aren't those of a plain pair on nearest sites.", "Al_Si–N_O(+6) has a charge correction of 4.1 eV, so its energy is less sure.", "Al_Si–N_O(+6) fits a point charge poorly, so its correction may be off by 0.3 eV, by a rough estimate.", "Al_Si–N_O(+4) has rearranged so that the N lies 0.47 Å from a site of Si, so its binding and levels aren't those of a plain pair on nearest sites.", "Al_Si–N_O(+2) has more of the host's atoms off their sites than at -2, so its further carriers may be held by the rearranged host as much as by the defect.", "Al_Si–N_O(0) has another spin within 0.1 eV, so its spin is undecided.", "Al_Si(+2) has a state in which atoms of the host have joined or left their sites to take the further holes, which isn't counted. It would lie under the less positive charges for a Fermi level below 0.87 eV.", "N_O(+5) is metastable: in r²SCAN the same atoms are 1.26 eV lower as another defect, which isn't counted and wasn't itself searched. There: One N lies 0.60 Å from a 4-fold site of Si, with 2 O at 1.26 to 1.27 Å and 1 Zr at 2.84 Å. One Si lies between the sites, with 4 O at 1.59 to 1.68 Å. A 3-fold site of O is empty, 1.59 Å from the N and 3.21 Å from the Si. Those two atoms are 3.16 Å apart. Of the host's other atoms, these have drawn together: Si–O from 3.31 to 1.70 Å. Of the host's other atoms, these have drawn apart: Si–O from 1.62 to 2.77 Å and O–Zr from 2.28 to 3.14 Å.", "N_O(+5) has a charge correction of 2.9 eV, so its energy is less sure.", "N_O(+5) fits a point charge poorly, so its correction may be off by 0.2 eV, by a rough estimate.", "N_O(+3) has a state in which atoms of the host have joined or left their sites, which isn't counted, whether the host or a guest holds the further holes. It would lie under the less positive charges for a Fermi level below 1.52 eV.", "N_O(+4) has a state in which atoms of the host have joined or left their sites, which isn't counted, whether the host or a guest holds the further holes. It would lie under the less positive charges for a Fermi level below 1.59 eV. The state that is given lies 1.59 eV above it.", "N_O(+5) has a state in which atoms of the host have joined or left their sites, which isn't counted, whether the host or a guest holds the further holes. It would lie under the less positive charges for a Fermi level below 1.37 eV. The state that is given lies 1.36 eV above it.", "In HSE06 the host traps an electron by itself, 0.09 eV from the band's edge, so a further one that a defect holds no more than 0.05 eV deeper isn't counted."]}, "run_times": ["search of many r²SCAN relaxations, four at a time, in the small cell, 15 runs (96 atoms): 814 to 3,125 s each on 16 vCPUs (AMD EPYC, Intel Xeon).", "r²SCAN relaxation, in the main cell, 67 runs: 53 to 342 s each on 8 vCPUs (AMD EPYC, Intel Xeon).", "HSE06 band edges, in the primitive cell (12 atoms): 13 s on 32 vCPUs (AMD EPYC).", "r²SCAN band edges, in the primitive cell, 2 runs (12 atoms): 6 to 14 s each on 32 vCPUs (AMD EPYC).", "HSE06 relaxation, in the main cell, 27 runs: 6 to 38 s each on one H100.", "r²SCAN relaxation, in the large cell, 7 runs: 5 to 14 s each on one H100.", "PBE0 relaxation, in the main cell, 7 runs: 6 to 11 s each on one H100.", "PBE0 band edges, in the primitive cell (12 atoms): 22 s on 32 vCPUs (AMD EPYC)."]}